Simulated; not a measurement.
{"series": "Guests making the same hops into vacancies of amorphous Ta₅₀C₂₅N₂₅, in which only the guest changes", "guest": "Zn", "host": "amorphous Ta₅₀C₂₅N₂₅", "what": "One Zn atom on a site of Ta, hopping into a vacancy of that site's element beside it. A real glass needn't diffuse by vacancies, which can close up, above all when it's warm.", "method": "Plane-wave PAW DFT in our DFT code, in neutral cells at the host's own lattice, with a Gaussian smearing of 0.1 eV and no vibrational terms. r²SCAN relaxed the atoms to about 0.025 eV/Å, and ran climbing-image elastic bands to 0.06, at the one k-point (¼, ¼, ¼) and without the program's default test that a top has only one unstable direction. Its energies are single points with a search for lower electronic states, on a shifted 2×2×2 mesh, with a smooth cutoff centred on 510 eV, and are extrapolated to no smearing. PBEsol and RPBE have the same structures, scaled to the host's volume in that functional, with no relaxation or search of their own, so a very low barrier can come out negative. They start from r²SCAN's state, or for a foreign guest from V to Ni afresh, with a moment on it.", "search": "The learned potential PET-MAD-S 1.6 tried 24 random vacancies, each with up to three of its nearest like atoms. 22 stayed open at both ends of a hop with a barrier, and each took its easiest such hop. r²SCAN ran 12 of them for the host's own atom, and these are among those that it confirmed. So they aren't a fair sample of all its sites, and probably favour that atom over a guest. A guest starts from that atom's band. The potential also relaxed three bowed paths for it, and r²SCAN ran the lowest that went another way, if that was about as low. Other neighbours' hops, and the vacancy's way back round the guest, weren't tried.", "definitions": "The substitution energy is that of exchanging a host atom for the guest, with both elements as reservoirs. It and the binding count from any lower state to which the host relaxed once its atom was put back (host_settled_by_eV). A vacancy's formation energy is against its own element too. The binding is positive where the guest makes the vacancy cheaper to form. The barrier is the path's top over its start. The activation over the host's own atom is the guest's barrier, less that atom's on the same hop and less the binding. An element's reference is its crystal, relaxed in each functional: hexagonal close-packed Zn; body-centred cubic Ta. A rate is (kT/h) exp(−barrier/kT), with that prefactor assumed, for a guest that is already at the start. It ignores the hop back, and so is no rate of diffusion. Neighbours lie within 0.45 Å of the sum of the two covalent radii. Charges and volumes are Bader's, and are null where the program warned of unstable basins at or beside the guest, and for Be, whose charges proved erratic. Moments are Hirshfeld's, and in a host that is otherwise no magnet a small one on the cell alone may be an artefact. atoms_near lists those within 3.6 Å of the guest, by their x, y and z from it in Å. band is at the one k-point, and gives each image's distance of the guest from its start in Å, and its energy in eV. Of the other bands, an unfinished one was usually stopped as too high, so its top is no saddle, and one to no well ends under 0.05 eV below its top. band's_warnings are the program's own codes. estimated_change_at_a_relaxed_volume_eV comes from the pressures and the bulk modulus, and isn't included in any value.", "lab_check": "This sort of host hasn't been checked. In metallic glasses, changes between guests in the main method's mean activation over the host's own atom missed those in measured activation energies of diffusion by 105% of their size.", "known_errors": "Sites differ, and one guest's barriers in one host scatter by a median 60% of their mean. A missed path leaves a barrier too high. Twice as many bowed paths from another seed moved 48 barriers by a mean of 0.000 eV (0.0% of their mean size). Going from the one k-point to the mesh moved 1309 barriers of voids and vacancies by a mean of 0.05 eV (5% of their mean size), and a 3×3×3 mesh then moved 16 voids' barriers by a mean of 0.02 eV (1% of their mean size). VASP's r²SCAN, on the same structures, differed from 23 barriers by a mean of 0.005 eV (0.5% of their mean size). The test of a top's order left 13 voids' barriers unchanged, 12 of them in metallic glasses. Three more, in trial cells of nitrides, gave no comparison, as the repeat found a lower start. No larger cell was tried.", "the_host": {"cells": "3 periodic cells with no surface, chosen from four or five for a low energy and no strong Bragg peak, though so small a cell can be partly ordered or demixed. Learned potentials quenched them from the melt (NEP89, under 1 GPa, at about 800 K/ps; PET-MAD-S 1.6 at about 400 K/ps), with springs to keep hot anions from pairing. The learned PET-MAD-S 1.6 annealed each briefly and kept whichever of 370 or more local disturbances, swaps of unlike atoms among them, lowered it, and r²SCAN relaxed it to about zero stress. Such a glass can still settle further, and a deposited film can be more porous, less pure or crystalline.", "atoms_in_a_cell": {"C": 28, "N": 28, "Ta": 56}, "in_r²SCAN_without_spin": {"density_g_cm3": 13.26, "one_cell's_rough_bulk_modulus_GPa": 240, "states_at_the_Fermi_level_per_eV_and_atom": 0.29, "mean_Bader_charges_e": {"C": -1.75, "N": -1.7, "Ta": 1.73}}}, "over_the_hops": {"on_Ta_sites": {"substitution_energy_eV": {"count": 4, "mean": {"r²SCAN": 2.03, "PBEsol": 2.2, "RPBE": 2.01}, "r²SCAN's_range": [1.18, 2.46], "r²SCAN's_standard_error": 0.29, "methods'_agreement_beyond_0.05_eV": {"on_each_member's_sign": {"agree": 4, "disagree": 0}, "on_each_pair's_order": {"agree": 5, "disagree": 0, "too_close_to_tell": 1}}}, "binding_to_the_vacancy_eV": null, "barrier_eV": {"count": 2, "mean": {"r²SCAN": 0.15, "PBEsol": 0.08, "RPBE": 0.08}, "r²SCAN's_range": [0.12, 0.18], "r²SCAN's_standard_error": 0.03, "methods'_agreement_beyond_0.05_eV": {"on_each_member's_sign": {"agree": 1, "disagree": 0, "too_close_to_tell": 1}, "on_each_pair's_order": {"agree": 1, "disagree": 0}}}, "activation_over_the_host's_own_atom_eV": null}}, "hops": [{"hop": 1, "cell": 1, "between_sites_of": "Ta", "no_barrier": "From both sites the guest relaxed to within 1 Å of one place, so it makes no hop between them.", "no_binding": "Beside the vacancy the guest led to an arrangement that is lower for the host's own atom too, and that gain would count as binding.", "substitution_energy_eV": {"r²SCAN": 1.18, "PBEsol": 1.39, "RPBE": 1.25}, "barrier_of_the_host's_own_atom_eV": {"r²SCAN": 1.54, "PBEsol": 1.58, "RPBE": 1.54}, "vacancy's_formation_energy_with_no_guest_eV": {"r²SCAN": 2.7, "PBEsol": 3.16, "RPBE": 2.43}, "in_r²SCAN": {"with_no_vacancy": {"distance_from_the_site_Å": 0.4, "neighbours": {"C": {"count": 2, "shortest_Å": 2.09, "mean_Å": 2.11}, "Ta": {"count": 7, "shortest_Å": 2.65, "mean_Å": 2.93}}, "charge_e": 0.16, "volume_Å³": 13.6, "moment_μB": 0.0}, "at_the_start": {"neighbours": {"C": {"count": 2, "shortest_Å": 2.04, "mean_Å": 2.04}, "Ta": {"count": 4, "shortest_Å": 2.71, "mean_Å": 2.92}}, "charge_e": 0.35, "volume_Å³": 16.0, "moment_μB": 0.0, "atoms_near": "C -0.25 1.98 0.41; C -0.76 -1.03 -1.60; Ta 0.69 0.88 2.46; Ta -0.15 -2.66 -0.53; Ta 0.75 -2.04 2.20; Ta -0.89 0.58 -2.98; C -2.99 -1.11 0.51; N 1.70 -2.85 0.38; N 2.81 -0.34 -1.91; Ta -2.56 0.06 2.30; C 0.42 2.05 -2.74; N -2.49 1.65 -1.90"}}}, {"hop": 2, "cell": 2, "between_sites_of": "Ta", "no_binding": "The guest's places with and without the vacancy are 1.4 Å apart, so the difference between two sites might count as binding.", "doubts": ["At the start, the guest lies over 1 Å from its place in the hop of the host's own atom.", "Some of these results are doubtful; see the notes after them."], "barrier_eV": {"r²SCAN": 0.18, "PBEsol": 0.14, "RPBE": 0.12}, "end_over_start_eV": {"r²SCAN": -0.01, "PBEsol": -0.13, "RPBE": -0.13}, "barrier_of_the_host's_own_atom_eV": {"r²SCAN": 1.11, "PBEsol": 1.12, "RPBE": 0.91}, "vacancy's_formation_energy_with_no_guest_eV": {"r²SCAN": 2.4, "PBEsol": 2.93, "RPBE": 2.15}, "barrier_in_VASP_on_the_same_structures_eV": {"r²SCAN": 0.18}, "log10_of_the_hop's_rate_per_s": {"100 °C": {"r²SCAN": 10.4, "PBEsol": 11.1, "RPBE": 11.3, "spread": 0.9}, "400 °C": {"r²SCAN": 11.8, "PBEsol": 12.1, "RPBE": 12.3, "spread": 0.5}}, "in_r²SCAN": {"with_no_vacancy": {"distance_from_the_site_Å": 0.6, "neighbours": {"C": {"count": 2, "shortest_Å": 2.22, "mean_Å": 2.24}, "N": {"count": 1, "shortest_Å": 2.08, "mean_Å": 2.08}, "Ta": {"count": 6, "shortest_Å": 2.73, "mean_Å": 2.85}}, "charge_e": 0.59, "volume_Å³": 11.3, "moment_μB": 0.0}, "at_the_start": {"neighbours": {"C": {"count": 3, "shortest_Å": 2.1, "mean_Å": 2.14}, "Ta": {"count": 5, "shortest_Å": 3.05, "mean_Å": 3.18}}, "charge_e": 0.94, "volume_Å³": 13.5, "moment_μB": 0.0, "atoms_near": "C -0.44 1.28 1.61; C 0.10 -1.44 -1.57; C -0.77 1.34 -1.55; C -0.56 -2.87 0.83; C 0.12 2.45 -1.80; Ta -0.99 2.88 0.19; Ta 0.55 0.19 3.07; C 2.44 -1.89 0.79; Ta -1.18 -0.37 -2.95; N -3.00 -0.84 -0.82; Ta -1.67 -2.62 -0.98; Ta 1.25 -2.95 -0.67; C 2.72 0.25 -1.83; Ta 0.90 -2.53 2.23; N -2.89 -0.98 1.85"}, "at_the_top": {"neighbours": {"C": {"count": 3, "shortest_Å": 2.32, "mean_Å": 2.35}, "Ta": {"count": 4, "shortest_Å": 2.88, "mean_Å": 3.04}}, "charge_e": 0.82, "volume_Å³": 14.0, "moment_μB": 0.0, "atoms_near": "C 1.49 -1.70 0.51; C -0.82 -1.25 -1.82; C -1.32 1.47 1.34; C 1.73 0.44 -2.01; Ta -0.39 0.37 2.83; Ta 0.30 -2.79 -0.93; C -1.81 1.51 -1.82; Ta -0.06 -2.36 1.98; C -1.50 -2.70 0.57; Ta 2.37 -0.60 2.14; Ta 3.05 -1.17 -0.92; C -0.89 2.57 -2.09; Ta 0.64 -0.87 -3.38; Ta -1.90 3.04 -0.09"}, "moving_most_across_the_top": "the guest", "at_the_end": {"neighbours": {"C": {"count": 1, "shortest_Å": 2.1, "mean_Å": 2.1}, "Ta": {"count": 7, "shortest_Å": 2.78, "mean_Å": 3.12}}, "charge_e": 0.46, "volume_Å³": 15.1, "moment_μB": 0.0}, "jump_Å": 2.0, "neighbours_left_behind": 7, "other_atoms_that_moved_over_1_Å": [], "band": [[0.0, 0.0], [0.5, 0.09], [1.0, 0.15], [1.7, -0.03], [2.0, -0.08], [2.1, -0.12], [2.0, -0.15]], "other_bands'_tops_eV": ["0.23"], "moved_with_spin": false, "rise_in_the_cell's_pressure_from_start_to_top_GPa": -0.22, "estimated_change_at_a_relaxed_volume_eV": {"barrier": 0.0}}, "notes_on_the_results": {"doubts": ["At the end, the guest lies over 1 Å from its place in the hop of the host's own atom."]}}, {"hop": 3, "cell": 2, "between_sites_of": "Ta", "no_barrier": "From both sites the guest relaxed to within 1 Å of one place, so it makes no hop between them.", "no_binding": "The guest's places with and without the vacancy are 2.4 Å apart, so the difference between two sites would count as binding.", "doubts": ["At the start, the guest lies over 1 Å from its place in the hop of the host's own atom."], "substitution_energy_eV": {"r²SCAN": 2.2, "PBEsol": 2.28, "RPBE": 2.16}, "barrier_of_the_host's_own_atom_eV": {"r²SCAN": 0.99, "PBEsol": 0.83, "RPBE": 0.94}, "vacancy's_formation_energy_with_no_guest_eV": {"r²SCAN": 2.45, "PBEsol": 3.0, "RPBE": 2.22}, "in_r²SCAN": {"with_no_vacancy": {"distance_from_the_site_Å": 0.5, "neighbours": {"C": {"count": 1, "shortest_Å": 2.06, "mean_Å": 2.06}, "N": {"count": 1, "shortest_Å": 2.14, "mean_Å": 2.14}, "Ta": {"count": 9, "shortest_Å": 2.79, "mean_Å": 2.96}}, "charge_e": 0.46, "volume_Å³": 12.1, "moment_μB": 0.0}, "at_the_start": {"neighbours": {"C": {"count": 2, "shortest_Å": 2.07, "mean_Å": 2.14}, "N": {"count": 1, "shortest_Å": 2.29, "mean_Å": 2.29}, "Ta": {"count": 5, "shortest_Å": 2.84, "mean_Å": 3.0}}, "charge_e": 0.74, "volume_Å³": 12.2, "moment_μB": 0.0, "atoms_near": "C -1.14 -1.12 1.31; C -0.86 1.84 -0.88; N 1.52 -1.20 1.23; Ta 2.83 -0.18 -0.17; Ta -1.68 0.38 -2.28; C -1.03 -2.04 -1.74; C 2.16 1.41 1.40; Ta 1.14 0.76 -2.64; C 2.03 -1.09 -1.93; Ta -1.26 0.35 2.87; N -0.78 2.18 2.19; Ta -2.33 -2.18 -0.17; C -2.57 -0.91 1.77; N -3.18 -0.28 -0.83; Ta 0.12 -2.25 2.69; Ta 2.14 2.80 -0.07"}}}, {"hop": 4, "cell": 3, "between_sites_of": "Ta", "no_binding": "The guest's places with and without the vacancy are 1.7 Å apart, so the difference between two sites might count as binding.", "doubts": ["At the start, the guest lies over 1 Å from its place in the hop of the host's own atom."], "barrier_eV": {"r²SCAN": 0.12, "PBEsol": 0.03, "RPBE": 0.05}, "end_over_start_eV": {"r²SCAN": -0.09, "PBEsol": -0.18, "RPBE": -0.14}, "substitution_energy_eV": {"r²SCAN": 2.46, "PBEsol": 2.61, "RPBE": 2.4}, "barrier_of_the_host's_own_atom_eV": {"r²SCAN": 1.76, "PBEsol": 1.78, "RPBE": 1.61}, "vacancy's_formation_energy_with_no_guest_eV": {"PBEsol": 3.62, "RPBE": 2.88}, "log10_of_the_hop's_rate_per_s": {"100 °C": {"r²SCAN": 11.2, "PBEsol": 12.5, "RPBE": 12.2, "spread": 1.3}, "400 °C": {"r²SCAN": 12.2, "PBEsol": 12.9, "RPBE": 12.8, "spread": 0.7}}, "in_r²SCAN": {"with_no_vacancy": {"distance_from_the_site_Å": 0.3, "neighbours": {"N": {"count": 4, "shortest_Å": 2.0, "mean_Å": 2.08}, "Ta": {"count": 6, "shortest_Å": 2.78, "mean_Å": 2.92}}, "charge_e": 0.94, "volume_Å³": 10.3, "moment_μB": 0.0}, "at_the_start": {"neighbours": {"C": {"count": 1, "shortest_Å": 1.91, "mean_Å": 1.91}, "N": {"count": 2, "shortest_Å": 1.88, "mean_Å": 1.92}, "Ta": {"count": 5, "shortest_Å": 2.85, "mean_Å": 3.17}}, "charge_e": 1.04, "volume_Å³": 11.8, "moment_μB": 0.0, "atoms_near": "N 1.84 -0.38 -0.04; C -1.29 1.34 0.40; N -0.91 -1.60 -0.68; Ta -0.32 2.71 -0.82; Ta 1.94 -2.31 0.76; N -0.18 1.73 -2.63; C 1.63 -1.04 2.50; Ta -2.83 -1.13 -1.10; N -1.58 -1.80 2.28; Ta -1.14 -3.06 0.66; Ta 2.94 0.40 1.53; N 1.53 -1.44 -2.70; Ta -0.26 -2.52 -2.41; Ta -1.28 2.48 2.17; Ta 3.21 -0.33 -1.51"}, "at_the_top": {"neighbours": {"C": {"count": 1, "shortest_Å": 1.93, "mean_Å": 1.93}, "N": {"count": 2, "shortest_Å": 1.94, "mean_Å": 2.08}, "Ta": {"count": 5, "shortest_Å": 3.0, "mean_Å": 3.12}}, "charge_e": 0.97, "volume_Å³": 11.5, "moment_μB": 0.0, "atoms_near": "C -1.44 1.23 -0.37; N 1.76 -0.42 -0.70; N -0.93 -1.59 -1.26; C 1.56 -1.12 1.82; N -1.64 -1.83 1.63; Ta 1.87 -2.35 0.07; Ta -0.42 2.63 -1.53; Ta 2.95 0.38 0.81; Ta -1.34 2.40 1.46; Ta -1.20 -3.08 0.02; Ta -2.82 -1.05 -1.71; Ta -1.99 -0.16 2.86; Ta 1.27 0.30 3.30"}, "moving_most_across_the_top": "the guest", "at_the_end": {"neighbours": {"C": {"count": 1, "shortest_Å": 2.02, "mean_Å": 2.02}, "N": {"count": 1, "shortest_Å": 1.97, "mean_Å": 1.97}, "Ta": {"count": 6, "shortest_Å": 2.73, "mean_Å": 2.92}}, "charge_e": 0.47, "volume_Å³": 12.8, "moment_μB": 0.0}, "jump_Å": 1.17, "neighbours_left_behind": 3, "other_atoms_that_moved_over_1_Å": [], "band": [[0.0, 0.0], [0.3, 0.02], [0.7, 0.08], [0.9, 0.04], [1.2, -0.14], [1.2, -0.15], [1.2, -0.19]], "moved_with_spin": false, "rise_in_the_cell's_pressure_from_start_to_top_GPa": -0.43, "estimated_change_at_a_relaxed_volume_eV": {"barrier": 0.0}}}], "run_times": ["r²SCAN relaxations and elastic bands in our DFT code, for a hop into a vacancy, 4 runs (111 atoms): 32 to 45 s each on one H200.", "searches for lower electronic states, and single points in r²SCAN, PBEsol and RPBE, in our DFT code, 6 runs (111 to 112 atoms): 37 to 116 s each on one H200.", "a search for paths on the learned potential PET-MAD-S 1.6, 4 runs (111 atoms): 69 to 632 s each on 4 vCPUs (AMD EPYC).", "r²SCAN relaxations and elastic bands in our DFT code, for a hop into a vacancy, 4 runs (111 atoms): 20 to 62 s each on one H100.", "searches for lower electronic states, and single points in r²SCAN, PBEsol and RPBE, in our DFT code, 9 runs (111 to 112 atoms): 38 to 120 s each on one H100.", "r²SCAN relaxations in our DFT code, of a guest on the host's site, 4 runs (112 atoms): 344 to 976 s each on 8 vCPUs (AMD EPYC, Intel Xeon).", "r²SCAN relaxation of an element's crystal in our DFT code, 2 runs (1 to 2 atoms): 9 to 11 s each on 8 vCPUs (AMD EPYC).", "PBEsol relaxation of an element's crystal in our DFT code, 2 runs (1 to 2 atoms): 6 to 8 s each on 8 vCPUs (AMD EPYC).", "RPBE relaxation of an element's crystal in our DFT code, 2 runs (1 to 2 atoms): 7 to 9 s each on 8 vCPUs (AMD EPYC)."]}